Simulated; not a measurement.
{"formula": "YF3", "space_group": "P-3c1", "property": "point defect", "of": {"defect": "Hf on Y's site"}, "method": {"name": "r²SCAN supercell at one k-point, searched from several starting structures in PBEsol, relaxed in VASP, given its energies by single points in our DFT code, corrected for its size, and set against HSE06's band edges", "program": "VASP 6.6.1 for the supercells' structures, with our DFT code for their energies, our DFT code for the band edges and the permittivity, and pydefect 0.10.1 for the correction", "known_error": "Twenty donors' levels were 0.15 eV from measured ones on average, but the seven deeper than 0.1 eV were 0.4 off and the worst 1.4; formation energies were 0.5 eV off for Schottky and Frenkel pairs, nearly all in halides, and a like calculation of neutral oxygen vacancies was 0.8 eV off. All those tests but the oxygen vacancies' had VASP's energies for the supercells, and not our DFT code's. The cells weren't relaxed again in our DFT code, which would usually change the energies only slightly. A capture's relaxation and emission peak are more sensitive to that."}, "notes": ["Charges from +1 to −3 were calculated, in a supercell of 72 atoms whose images lie 9.7 Å apart. There, at one mean-value k-point, away from Γ, VASP relaxed 23 defect structures with PBEsol, and then, with r²SCAN, the best at each charge that the defect held. A relaxation stops, often at its first step in the second functional, once it is predicted to gain under 4 meV more in the first or 8 meV in the second, and that gain is counted. One that runs out of steps may have up to 50 meV left. The size correction (after Kumagai and Oba) uses a static permittivity of 12.5 to 14.4 by axis.", "Spin–orbit coupling is left out, though it is strong in the 5d shell of Hf, so any level or spin that involves that shell is less sure.", "The remaining notes are on the crystal's structure and ground state.", "A real form can lie above another if it is made at high pressure or temperature. DFT can also misrank two forms, as r²SCAN puts rutile above anatase, and hcp Co above bcc.", "The gap of a halide in r²SCAN is typically 25 to 35% too narrow, by our tests."], "caution": "Some of these results are doubtful; see the notes after them.", "values": {"host_band_gap_eV": 10.02, "stable_charges": [1, 0, -2, -3], "further_charges_may_be_stable": true, "transition_levels": [{"charges": "+1/0", "above_valence_band_eV": 8.06, "below_conduction_band_eV": 1.96}, {"charges": "0/-2", "above_valence_band_eV": 8.57, "below_conduction_band_eV": 1.45}, {"charges": "-2/-3", "above_valence_band_eV": 8.87, "below_conduction_band_eV": 1.14}], "formation_energy_with_fermi_level_at_valence_band_top_eV": {"+1": -6.01, "0": 2.05, "-1": 10.69, "-2": 19.19, "-3": 28.07}, "formation_energy_with_fermi_level_in_mid_gap_eV": -1.01, "growth_for_these_energies": {"favours_the_defect": "most", "chemical_potentials_from_elements_at_0_K_eV": {"Hf": 0.0, "Y": -2.52}, "in_equilibrium_with": ["elemental Hf", "solid YHf₃F₁₅ (structure by analogy)"]}, "unpaired_electrons": {"+1": 0, "0": 1, "-2": 1, "-3": null}, "capture_of_a_carrier": {"charge_before": 0, "captures": "hole", "zero_phonon_line_eV": 8.06, "relaxation_energy_eV": 2.01, "mean_phonon_energy_meV": 43, "huang_rhys_factor": 46.8, "classical_barrier_to_nonradiative_capture_eV": 4.54, "emission_peak_if_radiative_eV": 6.05, "emission_width_at_300_K_eV": 0.84}}, "structure": {"cell": {"a": 6.765, "c": 6.95}, "sites": [["Y", "6f", 0.3458, 0, 0.25], ["F", "2a", 0, 0, 0.25], ["F", "4d", "1/3", "2/3", 0.1822], ["F", "12g", 0.0675, 0.3742, 0.9211]], "relaxed_in": "r²SCAN", "starting_structure": "a calculated one from the Materials Project"}, "ground_state": {"method": "r²SCAN", "program": "our DFT code", "energy_above_hull_meV_per_atom": 27, "magnetic_order": "none"}, "notes_on_the_results": {"notes": ["Aligned by the mean electrostatic potential, HSE06's valence-band top lies 1.08 eV below r²SCAN's, and its conduction-band bottom 0.48 eV above r²SCAN's, whose gap is 8.46 eV with the supercell's settings. Unless it is said below, a deep level stays put while those edges move, so its depth changes by that edge's shift.", "The formation energies and levels are from single points in our DFT code with r²SCAN, at the same k-point, on the structures that VASP relaxed: the perfect cell's and the defect's at charges of +1, 0, −1, −2 and −3. The elements' energies are our DFT code's too, as the chemical potentials are. The structures, the spins, the orbitals that decide which states count and the relaxation that follows a capture are VASP's. So are r²SCAN's own gap and band edges above, and the energy by which the perfect crystal traps a carrier, which therefore compares only roughly with the energies here.", "The level (0/−2) takes more than one electron at once, but there the charge −1 lies 0.07 eV higher, so near that a negative U isn't shown.", "At a charge of +1, it has 9 F at 2.11 to 2.20 Å, where Y had 9 F at 2.26 to 2.47 Å. At a charge of 0, with one unpaired electron and 93% of the atoms' spin on one Hf, it has 9 F at 2.16 to 2.62 Å, where Y had 9 F at 2.26 to 2.47 Å (of which 1 F is now 3.09 Å away). At a charge of −2, with one unpaired electron and 79% of the atoms' spin on one Hf, it has 6 F at 2.02 to 2.35 Å, where Y had 9 F at 2.26 to 2.47 Å (of which 4 F are now 3.06 to 4.03 Å away), and lies 0.8 Å off the site, and 2 F atoms have moved 1.6 to 2.0 Å off their sites. At a charge of −3, it has 6 F at 2.04 to 2.47 Å, where Y had 9 F at 2.26 to 2.47 Å (of which 4 F are now 3.16 to 3.97 Å away), and lies 0.9 Å off the site, and one F atom has moved 2.1 Å off its site.", "At a charge of −1 it or the atoms near it can rearrange, but the best such structure that was found misses being stable by 0.07 eV where it comes nearest: it has 6 F at 2.08 to 2.25 Å, where Y had 9 F at 2.26 to 2.47 Å (of which 3 F are now 2.62 to 3.50 Å away), and lies 0.4 Å off the site, and one F atom has moved 1.5 Å away from the defect's site.", "At a charge of 0 the defect can capture a hole from the valence-band top, which frees 8.06 eV. The atoms then move, by 8.4 amu^½ Å in mass-weighted distance, and give 2.01 eV to phonons, so the emission peaks at 6.05 eV. Of that relaxation, 0.69 eV is the correction for the cell's size, mostly for the ions' polarisation beyond it. The motion and its forces are only those within the cell. By the forces that set off that motion, the phonons' mean energy is 43 meV, and so the Huang–Rhys factor is 47. That makes the band 0.69 eV wide at half its height in the cold, and 0.84 eV at 300 K. The two states' parabolas cross 4.5 eV up, which is the classical barrier to capture without light. Any error in HSE06's gap passes into these energies. Stiff modes rule the phonons' mean energy, so the Huang–Rhys factor is a lower bound. This isn't the light of a transition within Hf's own d or f shells, which wasn't calculated. The hole is taken from its band's edge, though by this method it first traps itself in this crystal, by 1.73 eV, which would lower the zero-phonon line by as much. In our tests in GaN, this method's emission peaks were 0.15 to 0.9 eV too low.", "At a charge of +1, −1 and −3 at least one starting structure didn't settle, or rearranged the whole cell, and is left out. Where Hf has a partly filled d or f shell, its levels are less sure, since r²SCAN misplaces such a shell. The spin isn't settled, since with two unpaired electrons the charge of −3 lies only about 0.06 eV higher than with none.", "F₂ is taken as no richer than at 1000 K and 1 bar, and all else is at 0 K. With the Fermi level less than 6.01 eV above the valence-band top, or less than 0.66 eV below the conduction-band bottom, its energy is below zero, so it would form until it had pushed the Fermi level back.", "By this method, the last electron at a charge of −3 is bound hardly more deeply, if at all, than one that traps itself in the perfect crystal, which gains 1.18 eV with its self-interaction avoided. So it may belong or pass to the host, and that charge may not be stable. Each charge's spin was chosen at a k-point that splits degenerate levels, and in PBEsol unless another came close there, so a higher one may be the true one. Only the nearest neighbours are listed, so longer bonds may be left out. HSE06 often makes so wide a gap too narrow, by a few tenths of an eV or, in the widest, by over 2 eV, so levels may lie further from one edge or both than is given, and one just inside the true gap may be missed. The edges' error also passes into the formation energies of charged states, and of those with a shallow or localised carrier.", "The remaining notes are on the crystal's structure and ground state.", "The crystal lies 27 meV per atom above another structure of this formula, a measured one (COD 4124705) in space group Pnma."]}, "run_times": {"this_property": ["Our DFT code, r²SCAN single point, 7 runs: from 8 s (24 atoms, 48 k-points) to 2.3 min (72 atoms, 1 k-point, spin-polarised) on 4 vCPUs (Intel Xeon), summing to 10 min.", "Our DFT code, HSE06 single point (24 atoms, 18 k-points): 24 s on 16 vCPUs (AMD EPYC).", "Our DFT code, r²SCAN single point with band energies (24 atoms, 5×5×5 k-mesh, bands at 4 k-points): 8 s on 4 vCPUs (AMD EPYC 9R45).", "Our DFT code, r²SCAN DFPT Γ-point phonons, permittivity and Born charges with their ground state (24 atoms, 48 k-points, further k-points of its own for the field's response): 49 s on 16 vCPUs (AMD EPYC).", "pydefect, finite-size charge corrections, 27 runs: 2 to 3 s each on 4 vCPUs, summing to 62 s.", "Its runs, timed or not, include those on the perfect crystal, and any on an element, but not those behind its hull of competing phases."]}}